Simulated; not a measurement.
{"formula": "Ni5GeSb", "space_group": "P4/mmm", "property": "plasma frequency and Fermi velocity", "method": {"name": "r²SCAN", "program": "The DFT code and BoltzTraP2 26.3.1", "known_error": "In our tests on 28 metals, its plasma frequencies missed the measured ones by 13% in the median and were mostly too high, most of all in the magnets Fe and FeSn, at 1.7 and 2.6 times the measured."}, "notes": ["BoltzTraP2 interpolated the bands from 220 irreducible k-points. The sums over the Fermi surface are at 300 K, without spin–orbit coupling. The plasma frequency is Drude's, unscreened. All electrons are taken to have one mean free path λ, which isn't calculated. Correlations that make electrons heavier are left out."], "structure": {"cell": {"a": 3.744, "c": 6.376}, "sites": [["Ni", "1a", 0, 0, 0], ["Ni", "4i", 0, 0.5, 0.2807], ["Ge", "1b", 0, 0, 0.5], ["Sb", "1c", 0.5, 0.5, 0]], "relaxed_in": "r²SCAN", "starting_structure": "a calculated one from the Alexandria database"}, "values": {"plasma_frequency_eV": 3.65, "rms_fermi_velocity_1e5_m_per_s": 3.67, "resistivity_times_mean_free_path_1e-16_ohm_m2": 14.6, "lowest_plasma_frequency_eV": 3.55, "highest_plasma_frequency_eV": 3.7, "resistivity_times_mean_free_path_along_best_axis_1e-16_ohm_m2": 14.3, "resistivity_times_mean_free_path_along_worst_axis_1e-16_ohm_m2": 15.4}, "ground_state": {"method": "r²SCAN", "program": "dft", "energy_above_hull_meV_per_atom": 63, "magnetic_order": "none"}, "notes_on_the_results": {"notes": ["The plasma frequency is 3.70 eV in the ab plane and 3.55 along c, with a root mean square of 3.65. On their own k-mesh, these sums have 0.48 states per eV and atom at the Fermi level.", "The resistivity times λ is 14.3 × 10⁻¹⁶ Ω m² in the ab plane and 15.4 along c, with a harmonic mean of 14.6."]}, "run_times": {"this_property": ["r²SCAN single point with band energies, 3 runs (7 atoms, 486 k-points): from 13 s (bands at 90 k-points) to 21 s (bands at 320 k-points) on 4 vCPUs (Intel Xeon), summing to 50 s.", "BoltzTraP2, band interpolation and Boltzmann transport, 2 runs (7 atoms, 7 bands): 4 s (90 irreducible k-points) and 5 s (220 irreducible k-points) on 4 vCPUs (Intel Xeon).", "Together these used 3.9 vCPU-minutes."]}}